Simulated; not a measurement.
{"formula": "Li2ZrF6", "space_group": "P-31m", "property": "Seebeck coefficient against doping and temperature", "of": {"carriers": "holes"}, "method": {"name": "Boltzmann equation at a constant relaxation time, on HSE06's bands with spin–orbit coupling, as our own script fitted them to its levels and r²SCAN's", "program": "The DFT code and BoltzTraP2 26.3.1", "known_error": "In our only tests with gaps over 1 eV in r²SCAN, on three oxides and TiCoSb, whose gaps reach 2.2 eV, it fell short of all 14 measured coefficients, typically by a third."}, "notes": ["BoltzTraP2 interpolated the bands from 76 k-points that symmetry leaves distinct, and misses further points near the edges by about 4 meV.", "Each mass is that of one parabolic band with as many holes and the same conductivity or Seebeck coefficient.", "The values without an axis are for grains of all orientations side by side.", "While one sign of carrier conducts, the coefficient depends on how the relaxation time changes with energy, and not on its length. The second set of values has scattering in proportion to the density of states, which in doped crystals missed measurements by more, nearly always falling short, and sometimes had the wrong sign.", "Doping only moves the Fermi level in the static crystal's bands, which is crude at 10²¹ per cm³. Phonon drag and polarons are left out, and whether the crystal can be so doped or so heated isn't calculated.", "The remaining notes are on the crystal's structure and ground state.", "The gap of a halide in r²SCAN is typically 25 to 35% too narrow, by our tests."], "caution": "Some of these results are doubtful; see the notes after them.", "structure": {"cell": {"a": 4.951, "c": 4.642}, "sites": [["Li", "2c", "1/3", "2/3", 0], ["Zr", "1b", 0, 0, 0.5], ["F", "6k", 0.3304, 0, 0.2431]], "relaxed_in": "r²SCAN", "starting_structure": "a measured one from the Crystallography Open Database"}, "values": {"net_doping_per_cm3": [1e+18, 1e+19, 1e+20, 1e+21], "seebeck_coefficient_microvolt_per_K": {"300 K": [872, 674, 476, 283], "600 K": [951, 753, 554, 357], "900 K": [982, 784, 586, 387]}, "seebeck_coefficient_with_scattering_by_density_of_states_microvolt_per_K": {"300 K": [762, 564, 367, 187], "600 K": [913, 715, 517, 324], "900 K": [976, 778, 579, 383]}, "seebeck_coefficient_by_axis_microvolt_per_K": {"a": {"300 K": [872, 674, 476, 280], "600 K": [953, 755, 556, 359], "900 K": [988, 790, 591, 393]}, "c": {"300 K": [872, 674, 477, 287], "600 K": [949, 750, 552, 354], "900 K": [976, 778, 579, 381]}}, "conductivity_over_relaxation_time_1e18_per_ohm_m_s": {"300 K": [0.0031, 0.031, 0.31, 3.0], "600 K": [0.0022, 0.022, 0.22, 2.2], "900 K": [0.0019, 0.019, 0.19, 1.9]}, "conductivity_over_relaxation_time_by_axis_1e18_per_ohm_m_s": {"a": {"300 K": [0.0025, 0.025, 0.25, 2.4], "600 K": [0.0018, 0.018, 0.18, 1.7], "900 K": [0.0015, 0.015, 0.15, 1.5]}, "c": {"300 K": [0.0045, 0.044, 0.44, 4.2], "600 K": [0.0032, 0.032, 0.32, 3.1], "900 K": [0.0027, 0.027, 0.27, 2.6]}}, "fermi_level_below_the_valence_band_top_eV": {"300 K": [-0.19, -0.13, -0.08, -0.01], "600 K": [-0.46, -0.34, -0.22, -0.1], "900 K": [-0.73, -0.55, -0.37, -0.19]}, "conductivity_mass_in_electron_masses": {"300 K": [8.9, 9.0, 9.0, 9.4], "600 K": [13, 13, 13, 13], "900 K": [15, 15, 15, 15]}, "seebeck_mass_in_electron_masses": {"300 K": [19, 19, 19, 19], "600 K": [17, 17, 17, 17], "900 K": [15, 15, 15, 15]}, "highest_power_factor_over_relaxation_time_1e10_W_per_m_K2_s": {"300 K": 24, "600 K": 28, "900 K": 28}, "doping_at_that_power_factor_per_cm3": {"300 K": 1e+21, "600 K": 1e+21, "900 K": 1e+21}, "seebeck_coefficient_at_that_power_factor_microvolt_per_K": {"300 K": 283, "600 K": 357, "900 K": 387}, "gap_of_these_bands_eV": 9.02}, "ground_state": {"method": "r²SCAN", "program": "dft", "energy_above_hull_meV_per_atom": 0, "magnetic_order": "none"}, "notes_on_the_results": {"notes": ["The holes are so heavy that they may hop rather than move in bands, which the calculation assumes.", "The bands are r²SCAN's, corrected by a fit to HSE06's own levels at 60 k-points. Near the edges the fit misses a point that is left out of it by about 2 meV, on average.", "The bands have a gap of 9.02 eV, against a gap of 7.48 eV in r²SCAN with spin–orbit coupling.", "Within 0.3 eV of their top, the valence bands have maxima at Γ (one valley), at Γ (one valley, 0.05 eV lower), at A (one valley, shared by 3 bands, 0.05 eV lower), at Γ (one valley, 0.10 eV lower) and further off at other points. Valleys with a barrier of under 15 meV between them count as one.", "The highest power factor is sought among the dopings of 10¹⁷ to 10²¹ per cm³ that give the coefficient the carriers' own sign, and leave the Fermi level within 0.5 eV of the gap. At 300, 600 and 900 K it is still rising at one of those limits."]}, "run_times": {"this_property": ["r²SCAN+SOC single point with band energies, 2 runs (9 atoms, 5×5×5 k-mesh): 4 s (bands at 51 k-points) and 15 s (bands at 65 k-points) on 16 vCPUs.", "r²SCAN+SOC single point with band energies (9 atoms, 5×5×5 k-mesh, bands at 13 k-points): 16 s on 4 vCPUs (Intel Xeon).", "Gaussian-process model of a hybrid's correction to the bands, 3 runs: 1 to 2 s each on 4 vCPUs (AMD EPYC), summing to 5 s.", "HSE06+SOC single point with band energies, 2 runs (9 atoms, 4×4×4 k-mesh, light settings): 30 s (bands at 20 k-points) and 49 s (bands at 27 k-points) on 16 vCPUs (AMD EPYC).", "BoltzTraP2, band interpolation and Boltzmann transport (9 atoms, 14 bands, 76 irreducible k-points): 12 s on 4 vCPUs (AMD EPYC).", "BoltzTraP2, band interpolation and search for valleys (9 atoms, 14 bands, 76 irreducible k-points): 4 s on 4 vCPUs (AMD EPYC).", "Together these used 29 vCPU-minutes."]}}